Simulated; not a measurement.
{"material": "amorphous Ge₃₅As₃₀Se₃₅", "family": "selector and phase-change alloys", "design": {"base": "As", "second": "Se", "second_percent": 35, "third": "Ge", "third_percent": 35, "fourth": null, "fourth_percent": 0}, "nominal_atomic_percent": {"As": 30.0, "Ge": 35.0, "Se": 35.0}, "method": "One cell of this glass, which learned potentials quenched from the melt and DFT then relaxed. One cell's values scatter about the glass's. The melts were cooled under a load, which was chosen to bring six trial glasses near their measured densities. So fast a quench leaves more disorder than a real glass has, and the composition may really crystallise or unmix. VASP then calculated the cells in r²SCAN+rVV10 at one k-point, without spin. A cell counts as relaxed if no force is over 0.15 eV/Å. A learned potential proposes how the ions follow a strain or a field, and directions in which it slides are pinned. That can leave one cell's modulus a fifth too high. The moduli are Voigt's averages, an upper bound. Neighbours are counted within 0.4 Å of the sum of their covalent radii but not across four-membered rings, and their means are over the atoms. The mean bond length averages each kind of bond's median. The formation energy is from the elements' crystals and molecules, whose runs had their own cutoff and k-meshes, with no correction. The electrons' responses are plain r²SCAN's. The spectrum is of independent electrons on a finer mesh, with the empty bands raised by HSE06's shift. Tauc's line is fitted where α is 100,000 to 400,000 per cm. The index is at 1550 nm, from that spectrum alone. The index leaves out the defects' absorption, below the Tauc gap or under 0.25 eV in r²SCAN. A nearly gapless cell's index can be a fifth from the others'.", "check_against_measurements": {"summary": "Against measurements on chalcogenide films and glasses, this method's mean error, and its root-mean-square error in a change, were: density 3% low and 4% (32 cases, and 1 with no value); Young's modulus 14% low and 20% (32 cases); index 7% high and 11% (18 cases); dielectric constant κ 4% high and 24% (8 cases, and 2 with no value); Tauc gap 22% low and 29% (27 cases). Over amorphous materials of all sorts, they were 1% high and 2% for 50 bond lengths, and 1% high and 13% for 53 coordination numbers. Between like materials the Tauc gap did no better than predicting no change. There were too few cases to judge dielectric constant κ. No formation energy or thermal conductivity was compared.", "properties": {"density": {"bar": "met", "least_change_taken_as_resolved": "10%"}, "Young's modulus": {"bar": "missed, with an error in a change of 20%, against a bar of 13% and 44% for predicting no change", "least_change_taken_as_resolved": "22%"}, "refractive index": {"bar": "missed, with an error in a change of 11%, against a bar of 3.5% and 22% for predicting no change", "least_change_taken_as_resolved": "13%"}, "mean bond length": {"bar": "missed, with an error in a change of 2.7% among films, against a bar of 2% and 22% for predicting no change", "least_change_taken_as_resolved": "4%"}, "mean coordination number": {"bar": "missed, with an error in a change of 13% (15% among films), against a bar of 10% and 69% for predicting no change", "least_change_taken_as_resolved": "17%"}}, "failed": {"Tauc gap, between like materials": "an error in a change of 29%, against a bar of 9% and 24% for predicting no change"}}, "atoms_in_the_cell": {"As": 30, "Ge": 35, "Se": 35}, "density_g_per_cm3": 4.678, "youngs_modulus_gpa": 28.95, "mean_coordination": 3.0, "mean_bond_length_angstrom": 2.45, "formation_energy_ev_per_atom": -0.047, "static_dielectric_constant": 14.113, "refractive_index": 3.409, "tauc_gap_ev": 1.052, "bulk_modulus_gpa": 21.648, "shear_modulus_gpa": 11.334, "electronic_dielectric_constant": 10.281, "hse06_gap_between_levels_at_gamma_ev": 0.991, "failures": [], "structure_from_the_learned_potential": {"cubic_cell_side_angstrom": 13.89, "positions_angstrom": {"As": [[6.883, 6.104, 13.387], [12.109, 1.29, 1.285], [11.023, 1.576, 8.911], [10.777, 3.787, 10.048], [5.881, 0.724, 11.196], [8.648, 13.409, 2.298], [3.074, 9.136, 9.994], [0.082, 1.54, 2.855], [6.124, 11.26, 1.841], [5.333, 11.579, 4.129], [1.99, 6.058, 1.878], [10.915, 12.632, 12.41], [0.767, 5.182, 10.039], [2.011, 6.237, 11.871], [0.921, 10.921, 7.237], [13.662, 8.344, 10.574], [12.521, 12.36, 10.51], [0.338, 6.184, 3.686], [1.506, 9.501, 11.895], [12.0, 9.415, 4.318], [8.5, 5.378, 5.52], [11.725, 5.205, 8.24], [9.205, 0.415, 10.161], [10.19, 8.746, 0.074], [9.613, 1.92, 6.929], [7.82, 10.402, 9.818], [7.069, 0.571, 8.931], [1.729, 7.804, 4.917], [1.278, 6.813, 7.146], [9.986, 10.315, 12.081]], "Ge": [[6.885, 8.928, 2.325], [11.838, 9.981, 10.478], [7.951, 2.009, 11.549], [11.359, 1.302, 5.286], [12.335, 12.835, 0.516], [5.746, 9.383, 12.958], [10.374, 1.083, 3.047], [12.695, 7.744, 2.592], [2.06, 3.225, 10.727], [3.173, 8.428, 2.529], [4.247, 13.79, 3.987], [1.835, 1.918, 1.091], [6.012, 11.123, 11.267], [5.169, 3.952, 8.942], [7.29, 13.091, 4.39], [3.314, 10.638, 6.14], [9.513, 10.627, 1.687], [2.847, 3.795, 2.531], [1.1, 8.88, 8.518], [0.395, 9.864, 5.1], [0.552, 13.463, 4.224], [6.964, 12.112, 8.124], [10.507, 4.149, 6.389], [7.633, 6.454, 11.059], [7.608, 1.688, 1.572], [4.663, 5.129, 5.309], [5.32, 2.189, 0.648], [0.484, 6.247, 13.795], [10.203, 7.116, 8.59], [3.739, 6.664, 7.16], [9.834, 6.95, 4.2], [0.726, 11.836, 11.712], [12.965, 3.881, 11.292], [3.915, 11.436, 9.936], [7.769, 8.314, 0.11]], "Se": [[12.653, 4.603, 13.579], [3.788, 0.407, 1.668], [4.205, 10.397, 0.679], [6.007, 3.685, 6.804], [12.333, 3.476, 4.987], [4.271, 6.047, 9.473], [8.988, 3.055, 3.029], [3.168, 4.213, 12.604], [0.76, 12.595, 0.078], [2.583, 3.904, 4.922], [13.537, 8.455, 0.471], [5.29, 7.555, 3.37], [8.151, 6.929, 7.32], [11.664, 7.408, 5.653], [2.503, 13.136, 10.772], [4.674, 8.872, 7.203], [4.503, 12.323, 7.733], [8.493, 12.168, 6.249], [10.975, 9.391, 8.313], [1.208, 11.295, 3.356], [5.179, 4.088, 2.162], [0.247, 1.77, 11.251], [11.723, 11.426, 2.357], [7.425, 4.02, 10.086], [3.584, 2.194, 9.221], [8.953, 2.597, 13.584], [4.787, 7.19, 13.018], [6.563, 8.26, 9.773], [9.939, 6.922, 11.007], [6.778, 12.907, 12.649], [6.029, 1.166, 4.892], [12.784, 13.383, 5.979], [8.785, 9.198, 3.828], [2.457, 0.251, 5.498], [10.79, 6.314, 2.149]]}}, "structure_relaxed_by_dft": {"cubic_cell_side_angstrom": 13.892, "positions_angstrom": {"As": [[6.899, 6.016, 13.389], [12.113, 1.28, 1.285], [11.058, 1.582, 8.915], [10.766, 3.806, 10.044], [5.872, 0.738, 11.199], [8.669, 13.38, 2.268], [3.095, 9.174, 10.013], [0.079, 1.559, 2.877], [6.136, 11.236, 1.785], [5.356, 11.516, 4.114], [1.981, 6.044, 1.857], [10.895, 12.6, 12.453], [0.777, 5.171, 10.059], [2.008, 6.242, 11.898], [0.925, 10.947, 7.263], [13.649, 8.366, 10.564], [12.499, 12.354, 10.571], [0.355, 6.209, 3.702], [1.483, 9.512, 11.881], [12.03, 9.476, 4.335], [8.499, 5.367, 5.488], [11.706, 5.223, 8.217], [9.222, 0.42, 10.188], [10.254, 8.649, 0.032], [9.61, 1.891, 6.944], [7.841, 10.395, 9.836], [7.079, 0.551, 8.937], [1.756, 7.849, 4.908], [1.277, 6.856, 7.132], [9.976, 10.282, 12.084]], "Ge": [[6.889, 8.918, 2.312], [11.808, 9.976, 10.482], [7.949, 2.038, 11.535], [11.346, 1.283, 5.266], [12.347, 12.823, 0.549], [5.801, 9.279, 12.92], [10.362, 1.077, 3.035], [12.728, 7.807, 2.61], [2.038, 3.203, 10.769], [3.162, 8.442, 2.491], [4.258, 13.745, 3.96], [1.846, 1.93, 1.094], [6.02, 11.142, 11.296], [5.16, 3.972, 8.934], [7.313, 13.056, 4.358], [3.334, 10.691, 6.167], [9.545, 10.527, 1.64], [2.848, 3.77, 2.574], [1.128, 8.896, 8.522], [0.422, 9.903, 5.104], [0.573, 13.477, 4.21], [6.941, 12.093, 8.122], [10.482, 4.129, 6.392], [7.637, 6.434, 11.057], [7.59, 1.674, 1.587], [4.684, 5.183, 5.293], [5.314, 2.166, 0.586], [0.44, 6.273, 13.813], [10.188, 7.134, 8.572], [3.749, 6.674, 7.189], [9.87, 6.955, 4.246], [0.722, 11.84, 11.743], [12.935, 3.918, 11.304], [3.921, 11.484, 9.994], [7.804, 8.244, 0.123]], "Se": [[12.522, 4.727, 13.535], [3.772, 0.343, 1.635], [4.215, 10.325, 0.629], [5.951, 3.668, 6.788], [12.26, 3.49, 4.908], [4.278, 6.063, 9.509], [8.948, 3.05, 3.058], [3.157, 4.195, 12.642], [0.768, 12.577, 0.12], [2.589, 3.949, 4.953], [13.554, 8.519, 0.476], [5.279, 7.584, 3.379], [8.119, 6.883, 7.317], [11.742, 7.399, 5.653], [2.528, 13.172, 10.906], [4.688, 8.915, 7.255], [4.484, 12.394, 7.781], [8.49, 12.149, 6.263], [10.972, 9.405, 8.292], [1.257, 11.314, 3.33], [5.181, 4.065, 2.107], [0.206, 1.794, 11.34], [11.681, 11.475, 2.437], [7.44, 4.016, 9.993], [3.567, 2.206, 9.237], [8.938, 2.624, 13.574], [4.797, 7.087, 13.022], [6.556, 8.227, 9.705], [9.937, 6.957, 10.993], [6.747, 12.928, 12.713], [6.068, 1.159, 4.777], [12.795, 13.395, 5.953], [8.817, 9.222, 3.81], [2.482, 0.301, 5.468], [10.801, 6.35, 2.164]]}}, "run_times": ["melt and quench on a learned NEP in LAMMPS, and an anneal on PET-MAD-S 1.6, 6 runs (100 atoms): 912 to 1,420 s each on 4 vCPUs (AMD EPYC).", "r²SCAN+rVV10 relaxation in VASP, 6 runs (100 atoms): 367 to 1,261 s each on 16 vCPUs (AMD EPYC, Intel Xeon).", "r²SCAN response to a field in VASP, with no result: 5,042 s on 16 vCPUs (AMD EPYC).", "r²SCAN+rVV10 elastic constants in VASP, 6 runs (100 atoms): 660 to 935 s each on 16 vCPUs (AMD EPYC, Intel Xeon).", "HSE06 levels in VASP, 4 runs (100 atoms): 119 to 223 s each on 16 vCPUs (AMD EPYC, Intel Xeon).", "r²SCAN optical spectrum in VASP, 4 runs (100 atoms): 542 to 663 s each on 16 vCPUs (AMD EPYC, Intel Xeon).", "r²SCAN response to a field in VASP, 3 runs (100 atoms): 1,212 to 2,879 s each on 16 vCPUs (AMD EPYC, Intel Xeon).", "r²SCAN+rVV10 force constants in VASP, 3 runs (100 atoms): 396 to 554 s each on 16 vCPUs (AMD EPYC, Intel Xeon)."]}